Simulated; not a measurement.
{"formula": "Sr2Ru2Ga2C", "space_group": "C2/m", "property": "relaxed structure and formation energy", "method": {"name": "r²SCAN", "program": "dft", "known_error": "On alloys and other crystals with few anions or none in our tests, it missed measured formation enthalpies by 0.05 eV per atom and volumes by 1.5% on average. Its competing phases and elements may have used any of our builds. Put on one zero, their energies agreed within 0.13 meV per atom in nine of ten, but about one magnetic run in fifty ended in another state."}, "notes": ["A learned potential took the relaxation's first steps, and DFT finished it. No distortion of lower symmetry was looked for, except any that an order of spins or orbitals brings, so the crystal may be unstable against one.", "The hull is built from a list of measured and predicted phases of these elements, in the same method. Most of those were relaxed by a learned potential and then loosely by DFT, which in a few left the potential's cell as it was.", "In our tests the cohesive energies of 22 transition metals missed by 0.4 eV per atom on average, and a compound carries its elements' errors in proportion.", "The states at the Fermi level are averaged over about 0.1 eV.", "Our list of phases has no other structure of this formula, so none was compared."], "structure": {"cell": {"a": 11.515, "b": 4.34, "c": 7.595, "beta": 130.02}, "sites": [["Sr", "4i", 0.4384, 0, 0.6968], ["Ru", "4i", 0.1901, 0, 0.0838], ["Ga", "4i", 0.1806, 0, 0.7453], ["C", "2a", 0, 0, 0]], "relaxed_in": "r²SCAN", "before_relaxation": {"source": "a calculated one from the Alexandria database", "space_group": "C2/m", "cell": {"a": 11.617, "b": 4.397, "c": 7.632, "beta": 130.77}, "sites": [["Sr", "4i", 0.4378, 0, 0.6983], ["Ru", "4i", 0.1913, 0, 0.086], ["Ga", "4i", 0.1763, 0, 0.7402], ["C", "2a", 0, 0, 0]]}}, "values": {"formation_energy_eV_per_atom": -0.374, "energy_above_hull_meV_per_atom": 0, "cohesive_energy_eV_per_atom": 4.58, "band_gap_eV": 0.0, "states_at_fermi_level_per_eV_per_atom": 0.61, "unenhanced_sommerfeld_coefficient_mJ_per_K2_per_mol_of_atoms": 1.44, "density_g_per_cm3": 6.04, "volume_Å3_per_atom": 20.76, "magnetic_order": "none", "dimensions_of_bonding": 3, "is_polar": false, "nearest_neighbours_Å": {"Ru–C": 1.85, "Ru–Ga": 2.47, "Sr–C": 2.9}, "neighbours": {"Sr": "2 C at 2.90 Å (97° apart), 5 Ga (1 at 3.22, 2 at 3.36 and 2 at 3.46 Å) and 6 Ru at 3.29 to 3.58 Å", "Ru": "1 C at 1.85 Å, 3 Ga (2 at 2.47 and 1 at 2.50 Å), 2 Ru at 3.24 Å and 6 Sr at 3.29 to 3.58 Å", "Ga": "3 Ru (2 at 2.47 and 1 at 2.50 Å), 5 Sr (1 at 3.22, 2 at 3.36 and 2 at 3.46 Å) and 1 Ga at 3.35 Å", "C": "2 Ru at 1.85 Å (180° apart) and 4 Sr at 2.90 Å"}, "shortest_distances_of_other_pairs_Å": {"Sr–Sr": 3.85}, "lowest_mixture_of_other_formulas": [{"formula": "SrGa2", "space_group": "P6/mmm", "share_of_atoms": 0.318, "formation_energy_eV_per_atom": -0.602, "structure_is_from": "the Materials Project"}, {"formula": "Ru", "share_of_atoms": 0.286}, {"formula": "Sr2C3", "space_group": "C2/m", "share_of_atoms": 0.238, "formation_energy_eV_per_atom": -0.172, "structure_is_from": "our own calculations"}, {"formula": "Sr8Ga7", "space_group": "P2_13", "share_of_atoms": 0.159, "formation_energy_eV_per_atom": -0.481, "structure_is_from": "the Materials Project"}], "energy_above_that_mixture_meV_per_atom": -65}, "notes_on_the_results": {"notes": ["The formation energy is relative to fcc Sr (ferromagnetic in r²SCAN, unlike the real metal; the moments lower that metal by about 8 meV per Sr atom), hcp Ru, α-Ga and graphite.", "The relaxed crystal is itself among the listed phases, one from Alexandria.", "No lower state came from starting with parallel or opposed spins."]}, "run_times": {"relaxation_and_ground_state": ["The learned potential PET-MAD, first guess at the structure, which DFT may not use (7 atoms): 15 s on 4 vCPUs (AMD EPYC).", "r²SCAN single point, 7 runs (7 atoms): from 8 s (240 k-points, light settings) to 24 s (240 k-points, spin-polarised, light settings) on 4 vCPUs (AMD EPYC), summing to 93 s.", "r²SCAN single point, 5 runs: from 9 s (14 atoms, 120 k-points, spin-polarised, light settings) to 12 s (7 atoms, 672 k-points) on 16 vCPUs (AMD EPYC), summing to 54 s.", "r²SCAN relaxation (7 atoms, 288 k-points, 5 steps): 10 s on 16 vCPUs (AMD EPYC).", "r²SCAN single point with band energies (7 atoms, 360 k-points, bands at 404 k-points): 10 s on 16 vCPUs (AMD EPYC).", "Together these used 27 vCPU-minutes."]}}